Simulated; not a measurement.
{"title": "Co-reactant's ligand exchange, on hydroxylated wurtzite ZnO(0001), with 5.6 bridging OH per nm²: first SnMe₄ binds at O–H and loses Me as CH₄; and in this step H₂O replaces the grafted group's Me with OH, releasing CH₄", "sort": "co-reactant's ligand exchange", "process": "Steps of this sort occur in a co-reactant's half-cycle of atomic layer deposition. These molecules and this surface are one of many combinations that were calculated for comparison, and need not be a working process.", "equation": "O–SnMe₃* + H₂O → O–SnMe₂(OH)* + CH₄", "notation": "A star marks what is bound to the surface. The atoms before a grafted atom count the surface's hydrogens that its ligands have taken, and it may be bonded to more. Me is methyl.", "surface": "hydroxylated wurtzite ZnO(0001), with 5.6 bridging OH per nm², carrying the product of O–H* + SnMe₄ → O–SnMe₃* + CH₄. Its Sn atom is bonded to one O of the face's own", "molecules": ["SnMe₄, tetramethyltin", "H₂O, water", "CH₄, methane"], "series": [{"series": "on several surfaces: first SnMe₄ binds at X–H and loses Me as CH₄; and in this step H₂O replaces the grafted group's Me with OH, releasing CH₄", "what_changes": "the surface", "here": "hydroxylated wurtzite ZnO(0001), with 5.6 bridging OH per nm²"}, {"series": "on hydroxylated wurtzite ZnO(0001), with 5.6 bridging OH per nm²: first SnL₄ binds at O–H and loses L as HL; and in this step H₂O replaces the grafted group's L with OH, releasing HL", "what_changes": "the ligand L", "here": "Me"}], "method": {"slab": "The slab was cut from the bulk crystal, with 4 bilayers, of which the lowest 2 are held. It has one OH for every two top Zn, at places that were sought with the learned potential PET-MAD and ranked in r²SCAN+rVV10. Its back has H on half of the O, which fills its bands. The cell has r²SCAN+rVV10's own lattice constants. The slab is undoped, so the field of the crystal's spontaneous polarisation isn't screened by carriers. For this record DFT relaxed all but the 54 held atoms of the slab's 126 (SnZn₄₈C₃H₂₀O₅₄), in a periodic cell of 11.17 by 11.17 Å at 120° (1.08 nm²) that is 27.5 Å high.", "dft": "Plane-wave PAW DFT in our DFT code, with a cutoff of 540 eV (around which the plane waves fade out), the Γ point alone, Gaussian smearing of 0.01 eV and a dipole correction. Each gas is one molecule in a box, at the same cutoff. Structures were converged on r²SCAN+rVV10's own forces, to 0.03 eV/Å unless a doubt says otherwise, by our optimiser, in which a learned potential only chooses the next point. Each energy is then a single point with a search for lower electronic states, magnetic ones included. The values in HSE06-D3(BJ), rev-vdW-DF2, RPBE and ωB97M-V are such single points on r²SCAN+rVV10's structures, and not those methods' own minima or saddles. RPBE has no dispersion term, so can put a state that dispersion binds, as it does a large adsorbed molecule, far too high.", "search": "Paths were searched with the potential PET-MAD (PET-MAD-S 1.6, learned from r²SCAN without spin), with D3(BJ) added. From 7 choices of reacting atoms it relaxed 224 poses with the bonds half made, tried to climb from 32 of them to saddles, and drove the bonds from 20 other starts, and found 31 paths, repeats included. The choices were of these sorts: at the grafted Sn, with the molecule's hydrogen going straight to the Me; at the grafted Sn, with the molecule's proton passed on by an OH bonded to three Zn; at the grafted Sn, with the molecule's proton passed on by an OH bonded to two Zn. A second learned potential made 182 further searches for saddles and relaxed 200 poses of the adsorbed gas. The path that is given began as the second potential's proposal. 6 of the lowest paths were then tried in DFT. The record gives one that runs downhill from the gas if there is one, and otherwise the lowest, preferring those without side reactions. Each saddle has a negative curvature in DFT, and was followed down on both sides. A lower path, or another reaction altogether, may exist. Any barrier between the gas and the path's start wasn't searched for in DFT.", "zero_point_terms": "They are harmonic, from the vibrations of 15 atoms at and around the reacting bonds, with all the others held. Each is for r²SCAN+rVV10's own states, and needn't suit a method whose value is between others.", "warnings": "The optimiser's points go through the program's interface for dynamics, which can warn of a trajectory's energy whenever the search jumps to an unrelated structure. A real change of electronic state at a given structure shows against its single point, and is then listed as a doubt."}, "known_errors": ["This sort of step missed our check against measurements. Against 4 measured apparent activation energies, of silanes with silica's OH and of water with Al–CH₃, with zero-point terms added, r²SCAN+rVV10 was off by 0.27 eV on average (31% of their mean size), and too low in 2. On the same structures the error was 0.26 eV (30%) in HSE06-D3(BJ), 0.28 eV (33%) in rev-vdW-DF2, 0.48 eV (56%) in RPBE. Of 5 differences over 0.3 eV between those cases, r²SCAN+rVV10 had the right sign in 3, and was off by 0.45 eV (55%) on average. One reference was measured in supercritical CO₂, and one is our slope through two measured rates. No barrier of a metal precursor, or on a nitride, was checked. As a rough test of energies, one molecule's ligand exchanges in r²SCAN+rVV10 released this share of a whole cycle's measured heat, which includes the film's condensation: 72% for Al₂O₃.", "In 97 random steps of this kind, searched with one potential, a second search with twice the tries found a path more than 0.1 eV lower, or one with no barrier, in 16, where barriers averaged 0.9 eV. Three slower ones hadn't ended, and neither search can find a mechanism that wasn't among its routes.", "On our structures, mostly of non-metals, VASP's single points repeated 133 of r²SCAN+rVV10's barriers to 0.008 eV on average (1% of their mean size), and 159 reaction energies to 0.012 eV (1%). A finer k-mesh moved such values by under 0.01 eV on average (under 1%), and by 0.17 eV at most.", "Energies are electronic ones, extrapolated to no smearing, with no zero-point, thermal or entropy terms and no spin–orbit coupling. They hold for this slab and coverage, and the slab's size wasn't varied for this case."], "doubts": ["Some of these results are doubtful; see the notes after them."], "reacting_bonds": {"site_and_mechanism": "at the grafted Sn, with the molecule's proton passed on by an OH bonded to two Zn", "bonds_to_form": ["Sn114–O127", "H128–O103", "H111–C119"], "bonds_to_break": ["O127–H128", "O103–H111", "Sn114–C119"]}, "outcome": "One saddle was found on the path.", "values": [{"quantity": "barrier, for a later part of the step", "definition": "The energy of the saddle less that of the adsorbed complex.", "eV": {"r²SCAN+rVV10": 1.17, "HSE06-D3(BJ)": 1.34, "rev-vdW-DF2": 1.26, "RPBE": 1.36, "ωB97M-V": 1.37}, "agreement": "The slab's 4 methods with dispersion span 0.20 eV, or 17% of r²SCAN+rVV10's value.", "zero_point_term_to_add_eV": {"r²SCAN+rVV10": -0.12}}, {"quantity": "saddle's energy from the gas, for a later part of the step", "definition": "The energy of the saddle less that of the reactants apart. It's negative where the saddle lies below the gas's level.", "eV": {"r²SCAN+rVV10": -0.04, "HSE06-D3(BJ)": 0.1, "rev-vdW-DF2": 0.06, "RPBE": 0.58, "ωB97M-V": 0.27}, "agreement": "The slab's 4 methods with dispersion disagree on the sign, and span 0.31 eV. RPBE, without dispersion, has the opposite sign to r²SCAN+rVV10.", "zero_point_term_to_add_eV": {"r²SCAN+rVV10": 0.03}}, {"quantity": "reverse barrier, for a part of the step", "definition": "The energy of the saddle less that of the path's end.", "eV": {"r²SCAN+rVV10": 1.24, "HSE06-D3(BJ)": 1.39, "rev-vdW-DF2": 1.35, "RPBE": 1.74, "ωB97M-V": 1.41}, "agreement": "The slab's 4 methods with dispersion span 0.17 eV, or 14% of r²SCAN+rVV10's value.", "zero_point_term_to_add_eV": {"r²SCAN+rVV10": -0.05}}, {"quantity": "adsorption energy", "definition": "The energy of the adsorbed complex less that of the reactants apart. It's negative where the gas binds. The value includes a change of the surface's own, in which Zn93–O107 parted. Only places near the reacting sites were searched.", "eV": {"r²SCAN+rVV10": -1.21, "HSE06-D3(BJ)": -1.25, "rev-vdW-DF2": -1.2, "RPBE": -0.77, "ωB97M-V": -1.09}, "agreement": "The slab's 4 methods with dispersion agree on the sign, and span 0.16 eV, or 13% of r²SCAN+rVV10's value. RPBE, without dispersion, has the same sign as r²SCAN+rVV10.", "zero_point_term_to_add_eV": {"r²SCAN+rVV10": 0.15}}, {"quantity": "reaction energy", "definition": "The energy of the products apart less that of the reactants apart. It's negative where the step releases energy. The surface after was relaxed from this path's end, and may not be in its lowest form.", "eV": {"r²SCAN+rVV10": -1.12, "HSE06-D3(BJ)": -1.13, "rev-vdW-DF2": -1.17, "RPBE": -1.25, "ωB97M-V": -0.98}, "agreement": "The slab's 4 methods with dispersion agree on the sign, and span 0.19 eV, or 17% of r²SCAN+rVV10's value. RPBE, without dispersion, has the same sign as r²SCAN+rVV10.", "zero_point_term_to_add_eV": {"r²SCAN+rVV10": 0.04}}, {"quantity": "reaction energy to the lowest product found", "definition": "The same equation's energy, to the lowest product of a separate search over sites and conformers, which a learned potential proposed and DFT relaxed. No path to that product was calculated. This case's series take this value. Its route or site, before it relaxed: at the grafted Sn, with the molecule's hydrogen going straight to the Me. In it Sn114 is bonded to O106, O127, C115 and C119; O127 is bonded to H129, Sn114 and Zn102.", "eV": {"r²SCAN+rVV10": -1.25, "HSE06-D3(BJ)": -1.19, "rev-vdW-DF2": -1.24, "RPBE": -1.28, "ωB97M-V": -1.1}, "agreement": "The slab's 4 methods with dispersion agree on the sign, and span 0.15 eV, or 12% of r²SCAN+rVV10's value. RPBE, without dispersion, has the same sign as r²SCAN+rVV10."}, {"quantity": "reaction energy before anything leaves", "definition": "The energy of the path's end less that of the reactants apart.", "eV": {"r²SCAN+rVV10": -1.28, "HSE06-D3(BJ)": -1.29, "rev-vdW-DF2": -1.29, "RPBE": -1.15, "ωB97M-V": -1.13}, "agreement": "The slab's 4 methods with dispersion agree on the sign, and span 0.16 eV, or 13% of r²SCAN+rVV10's value. RPBE, without dispersion, has the same sign as r²SCAN+rVV10.", "zero_point_term_to_add_eV": {"r²SCAN+rVV10": 0.08}}, {"quantity": "desorption energy of what leaves", "definition": "The energy of the products apart less that of the path's end. It includes the surface's relaxation afterwards, and no barrier to it was searched for.", "eV": {"r²SCAN+rVV10": 0.15, "HSE06-D3(BJ)": 0.16, "rev-vdW-DF2": 0.12, "RPBE": -0.09, "ωB97M-V": 0.15}, "agreement": "The slab's 4 methods with dispersion agree on the sign, and span 0.04 eV, or 27% of r²SCAN+rVV10's value. RPBE, without dispersion, has the opposite sign to r²SCAN+rVV10.", "zero_point_term_to_add_eV": {"r²SCAN+rVV10": -0.04}}], "notes": ["No rate is given, since the barrier or the vibrations that were calculated don't support one."], "states": {"about": "All of these are r²SCAN+rVV10's, unless a key names another method. An atom's number is its place in the cell, and a bonded neighbour is any atom within about 1.3 times the sum of the covalent radii, which at a saddle can be a mere contact. Energies count from the surface before the step, with any arriving gas far away. An imaginary wavenumber is from DFT's curvature along a direction that the optimiser's model gave, so its size is a lower limit. Stiff vibrations are the harmonic ones above 1300 cm⁻¹, of the atoms around the reacting bonds alone. A slab's gap and edges are those of the whole thin slab at its k-points, surface states and underside included, so they aren't the material's own. Where a molecule has no bound empty level, its LUMO is a state of its box. The dipole is the whole cell's, and is positive where its positive end is on top.", "in_order": [{"state": "the surface before the step", "is": "a minimum", "lengths_Å": {"H111–C119": 2.86, "O103–H111": 0.96, "Sn114–C119": 2.15}, "stiff_vibrations_per_cm": [1451, 1457, 3030, 3118, 3125, 3822], "bonded_neighbours_Å": {"O103": "H111 0.96, Zn97 2.07, Zn95 2.18", "H111": "O103 0.96", "Sn114": "O106 1.97, C119 2.15, C123 2.16, C115 2.16", "C119": "H120 1.09, H121 1.09, H122 1.09, Sn114 2.15"}, "bader_charges_e": {"O103": -1.24, "H111": 0.54, "Sn114": 1.81, "C119": -0.4}, "gap_eV": {"r²SCAN+rVV10": 1.58, "HSE06-D3(BJ)": 2.88}, "band_edges_from_the_vacuum_eV": {"r²SCAN+rVV10": {"highest_filled": -4.31, "lowest_empty": -2.73}, "HSE06-D3(BJ)": {"highest_filled": -5.09, "lowest_empty": -2.21}}, "dipole_e_Å": 0.3}, {"state": "the arriving gas", "is": "a molecule of H₂O", "lengths_Å": {"O127–H128": 0.96}, "stiff_vibrations_per_cm": [1642, 3811, 3913], "bonded_neighbours_Å": {"O127": "H128 0.96, H129 0.96", "H128": "O127 0.96"}, "bader_charges_e": {"O127": -1.13, "H128": 0.57}, "homo_lumo_gap_eV": {"r²SCAN+rVV10": 7.22, "HSE06-D3(BJ)": 7.97}}, {"state": "the adsorbed complex", "is": "a minimum off the path, the lowest that was found with the gas whole, which may lie at another site", "energy_eV": -1.21, "lengths_Å": {"O127–H128": 1.02, "O127–Zn91": 2.04, "H128–O107": 1.58}, "bonded_neighbours_Å": {"Zn91": "O82 1.97, O79 1.97, O87 1.98, O127 2.04", "O107": "H112 0.96, Zn100 1.94", "O127": "H129 1.00, H128 1.02, Zn91 2.04", "H128": "O127 1.02"}, "bader_charges_e": {"Zn91": 1.3, "O107": -1.25, "O127": -1.28, "H128": 0.65, "sum over the atoms from the gas": 0.0}, "gap_eV": {"r²SCAN+rVV10": 1.61, "HSE06-D3(BJ)": 2.92}, "dipole_e_Å": -0.33, "other_bonds_since_the_reactants": "Zn91–O127 formed, and Zn91–O105, Zn91–O108, Zn93–O107, Zn95–O107 and Zn96–O104 parted"}, {"state": "the path's start", "is": "a minimum", "energy_eV": -1.19, "lengths_Å": {"Sn114–O127": 3.27, "H128–O103": 1.03, "H111–C119": 4.09, "O127–H128": 2.91, "O103–H111": 1.02, "Sn114–C119": 2.14}, "other_bonds_since_the_reactants": "Zn97–O127 formed, and Zn93–O107, Zn95–O107 and Zn97–O103 parted"}, {"state": "the saddle", "is": "a saddle", "energy_eV": -0.04, "lengths_Å": {"Sn114–O127": 2.07, "H128–O103": 0.99, "H111–C119": 1.45, "O127–H128": 2.9, "O103–H111": 1.21, "Sn114–C119": 2.53}, "angles_deg": {"H128–O127–Sn114": 94, "C119–Sn114–O127": 84, "O127–H128–O103": 90, "H111–O103–H128": 95, "O103–H111–C119": 161, "Sn114–C119–H111": 72}, "imaginary_wavenumber_per_cm": 1092, "bonded_neighbours_Å": {"O103": "H128 0.99, H111 1.21, Zn95 1.96", "H111": "O103 1.21", "Sn114": "O106 2.04, O127 2.07, C123 2.14, C115 2.17, C119 2.53", "C119": "H121 1.09, H120 1.09, H122 1.10, Sn114 2.53", "O127": "H129 0.98, Zn97 1.99, Sn114 2.07", "H128": "O103 0.99"}, "bader_charges_e": {"O103": -1.26, "H111": 0.47, "Sn114": 2.01, "C119": -0.42, "O127": -1.28, "H128": 0.61}, "gap_eV": {"r²SCAN+rVV10": 1.54, "HSE06-D3(BJ)": 2.52}, "dipole_e_Å": -0.29, "other_bonds_since_the_reactants": "Zn97–O127 formed, and Zn93–O107, Zn94–O106, Zn95–O107 and Zn97–O103 parted"}, {"state": "the path's end", "is": "a minimum", "energy_eV": -1.28, "lengths_Å": {"Sn114–O127": 2.01, "H128–O103": 0.97, "H111–C119": 1.09, "O127–H128": 3.16, "O103–H111": 4.27, "Sn114–C119": 3.96}, "bonded_neighbours_Å": {"O103": "H128 0.97, Zn95 1.88", "H111": "C119 1.09", "Sn114": "O106 1.98, O127 2.01, C115 2.13, C123 2.14", "C119": "H120 1.09, H122 1.09, H121 1.09, H111 1.09", "O127": "H129 1.02, Zn97 1.99, Sn114 2.01", "H128": "O103 0.97"}, "bader_charges_e": {"O103": -1.24, "H111": 0.01, "Sn114": 1.97, "C119": 0.0, "O127": -1.32, "H128": 0.55}, "gap_eV": {"r²SCAN+rVV10": 1.59, "HSE06-D3(BJ)": 2.86}, "dipole_e_Å": -0.08, "other_bonds_since_the_reactants": "Zn97–O127 formed, and Zn93–O107, Zn94–O106, Zn95–O107 and Zn97–O103 parted"}, {"state": "the surface after the step", "is": "a minimum", "lengths_Å": {"Sn114–O127": 2.01, "H128–O103": 0.97, "O127–H128": 3.17}, "stiff_vibrations_per_cm": [2723, 3757], "bonded_neighbours_Å": {"O103": "H128 0.97, Zn95 1.88", "Sn114": "O106 1.97, O127 2.01, C115 2.13, C123 2.14", "O127": "H129 1.02, Zn97 2.00, Sn114 2.01", "H128": "O103 0.97"}, "bader_charges_e": {"O103": -1.25, "Sn114": 1.97, "O127": -1.32, "H128": 0.55}, "gap_eV": {"r²SCAN+rVV10": 1.59, "HSE06-D3(BJ)": 2.86}, "band_edges_from_the_vacuum_eV": {"r²SCAN+rVV10": {"highest_filled": -4.92, "lowest_empty": -3.32}, "HSE06-D3(BJ)": {"highest_filled": -5.73, "lowest_empty": -2.87}}, "dipole_e_Å": -0.07, "other_bonds_since_the_reactants": "Zn97–O127 formed, and Zn93–O107, Zn94–O106, Zn95–O107 and Zn97–O103 parted"}, {"state": "the leaving gas", "is": "a molecule of CH₄", "lengths_Å": {"H111–C119": 1.09}, "bonded_neighbours_Å": {"H111": "C119 1.09", "C119": "H121 1.09, H111 1.09, H122 1.09, H120 1.09"}, "bader_charges_e": {"H111": -0.01, "C119": 0.02}, "homo_lumo_gap_eV": {"r²SCAN+rVV10": 9.74, "HSE06-D3(BJ)": 10.18}}]}, "structures": {"about": "Positions in Å of the reacting groups and the atoms that hold them, with the vacuum along +z. The slab is periodic in its plane, so two bonded atoms may be printed a cell apart. The minima and saddles are r²SCAN+rVV10's.", "the path's start": "Zn95 0.80 11.25 15.45; Zn97 -1.98 9.66 15.45; O103 0.34 11.24 17.40; O106 -0.17 6.44 16.62; H111 -0.30 10.46 17.46; Sn114 0.16 6.79 18.56; C115 1.77 8.22 18.50; C119 -1.67 7.23 19.57; H120 -2.47 7.18 18.84; H121 -1.85 6.50 20.36; H122 -1.65 8.24 19.99; C123 0.97 4.93 19.31; O127 -1.44 9.35 17.29; H128 -0.32 12.02 17.48; H129 -2.10 9.63 17.92", "the saddle": "Zn95 0.86 11.24 15.53; Zn97 -1.96 9.67 15.32; O103 0.64 11.48 17.47; O106 -0.41 7.01 16.81; H111 0.36 10.81 18.44; Sn114 -0.30 8.41 18.30; C115 1.87 8.48 18.18; C119 -0.09 10.46 19.77; H120 -1.15 10.36 20.03; H121 0.49 9.87 20.48; H122 0.16 11.50 19.99; C123 -1.33 7.43 19.90; O127 -1.71 9.54 17.29; H128 -0.20 12.01 17.49; H129 -1.76 10.48 17.57", "the path's end": "Zn95 0.87 11.24 15.59; Zn97 -1.99 9.71 15.26; O103 1.15 11.18 17.44; O106 -0.44 7.06 16.86; H111 -2.26 11.28 20.01; Sn114 -1.16 8.20 18.30; C115 0.38 8.90 19.59; C119 -3.30 10.97 20.14; H120 -3.70 10.67 19.18; H121 -3.35 10.13 20.84; H122 -3.88 11.80 20.54; C123 -2.91 7.15 18.93; O127 -1.97 9.72 17.26; H128 0.44 11.70 17.83; H129 -1.82 10.71 17.46"}, "notes_on_the_results": {"doubts": ["At the path's start O127–H128 parted already. No saddle was located for that, and one may lie higher.", "In the adsorbed complex, from which the barrier counts, the gas is bonded to Zn91 and not to the reacting site. By the saddle that hold has given way to Zn97–O127, and the value includes that change."]}, "run_times": ["search for the lowest product with the learned potential PET-MAD and D3(BJ), 2 runs (129 to 131 atoms): 559 to 693 s each on 16 vCPUs (AMD EPYC).", "first guesses at the step's saddles with the learned potential PET-MAD and D3(BJ), 2 runs (129 to 131 atoms): 564 to 694 s each on 16 vCPUs (AMD EPYC).", "relaxations with a learned potential, and not DFT, 3 runs (124 to 129 atoms): 47 to 78 s each on one shared H100.", "checks of the proposed structures with the learned potential PET-MAD and D3(BJ), 3 runs (129 to 131 atoms): 44 to 346 s each on 8 vCPUs (AMD EPYC, Intel Xeon).", "r²SCAN+rVV10 relaxation in our DFT code, with the learned potential PET-MAD choosing the steps, 17 runs (114 to 129 atoms): 33 to 293 s each on 16 vCPUs (AMD EPYC, Intel Xeon).", "r²SCAN+rVV10 single point in our DFT code, with a search for lower electronic states, 20 runs (114 to 129 atoms): 41 to 224 s each on 16 vCPUs (AMD EPYC, AMD EPYC 9755, Intel Xeon, Intel Xeon 6975P-C).", "r²SCAN+rVV10 relaxation of a molecule in our DFT code, with the learned potential PET-MAD choosing the steps, 4 runs (3 to 17 atoms): 12 to 19 s each on 8 vCPUs (AMD EPYC).", "r²SCAN+rVV10 single point of a molecule in our DFT code, with a search for lower electronic states, 4 runs (3 to 17 atoms): 15 to 26 s each on 8 vCPUs (AMD EPYC, AMD EPYC 9755).", "search for the step's paths with the learned potential PET-MAD and D3(BJ) (129 atoms): 7,547 s on 16 vCPUs (AMD EPYC).", "searches for saddles and their ends with a learned potential, and not DFT, 3 runs (129 atoms): 53 to 679 s each on one shared H100.", "turning groups about their bonds, with no energies: 2 s on 4 vCPUs (AMD EPYC).", "r²SCAN+rVV10 search for saddles and their ends in our DFT code, with the learned potential PET-MAD choosing the steps (129 atoms): 1,277 s on 16 vCPUs (AMD EPYC).", "rev-vdW-DF2 single point in our DFT code, with a search for lower electronic states, 2 runs (124 to 126 atoms): 38 to 84 s each on 16 vCPUs (AMD EPYC, AMD EPYC 9755).", "RPBE single point in our DFT code, with a search for lower electronic states, 2 runs (124 to 126 atoms): 30 to 53 s each on 16 vCPUs (AMD EPYC, Intel Xeon Platinum 8488C).", "HSE06-D3(BJ) single point in our DFT code, with a search for lower electronic states, 2 runs (124 to 126 atoms): 19 to 27 s each on one H100.", "ωB97M-V single point in our DFT code, with a search for lower electronic states, 2 runs (124 to 126 atoms): 24 to 39 s each on one H100.", "rev-vdW-DF2 single point of a molecule in our DFT code, with a search for lower electronic states, 2 runs (3 to 5 atoms): 11 to 16 s each on 8 vCPUs (AMD EPYC, AMD EPYC 9755).", "RPBE single point of a molecule in our DFT code, with a search for lower electronic states, 2 runs (3 to 5 atoms): 5 to 6 s each on 8 vCPUs (AMD EPYC).", "HSE06-D3(BJ) single point of a molecule in our DFT code, with a search for lower electronic states, 2 runs (3 to 5 atoms): 12 to 13 s each on 8 vCPUs (AMD EPYC, AMD EPYC 9755).", "ωB97M-V single point of a molecule in our DFT code, with a search for lower electronic states, 2 runs (3 to 5 atoms): 34 to 48 s each on 8 vCPUs (AMD EPYC, AMD EPYC 9755).", "rev-vdW-DF2 single points on 4 structures in our DFT code, with a search for lower electronic states (129 atoms): 243 s on 16 vCPUs (Intel Xeon 6975P-C).", "RPBE single points on 4 structures in our DFT code, with a search for lower electronic states (129 atoms): 619 s on 16 vCPUs (Intel Xeon).", "HSE06-D3(BJ) single points on 4 structures in our DFT code, with a search for lower electronic states (129 atoms): 106 s on one H100.", "ωB97M-V single points on 4 structures in our DFT code, with a search for lower electronic states (129 atoms): 90 s on one H100.", "r²SCAN+rVV10 force constants by finite differences in our DFT code, 5 runs (124 to 129 atoms): 634 to 1,261 s each on 16 vCPUs (AMD EPYC, Intel Xeon, Intel Xeon 6975P-C).", "r²SCAN+rVV10 force constants by finite differences in our DFT code, 2 runs (3 to 5 atoms): 35 to 102 s each on 8 vCPUs (AMD EPYC, AMD EPYC 9755)."]}